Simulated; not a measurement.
{"formula": "Na2CuAsS4", "space_group": "I-4", "property": "spin–orbit splittings at the band edges", "method": {"name": "r²SCAN with spin–orbit coupling", "program": "dft", "known_error": "In our tests on 11 semiconductors with no atom heavier than tellurium, r²SCAN's split-off energies were typically 5% under the measured ones (in Carrier and Wei, arXiv:cond-mat/0403409), while its gaps are usually too narrow, and its spin splittings have had only one test against measurement (Sakano et al., arXiv:1205.3005)."}, "notes": ["The bands, and so the gap, were made self-consistent with spin–orbit coupling, with no atom moved.", "The remaining notes are on the crystal's structure and ground state.", "r²SCAN puts Cu's and Ag's filled d levels too high, so such a compound's gap is typically 0.6 to 1.1 eV too narrow, and can close."], "structure": {"cell": {"a": 6.449, "c": 8.512}, "sites": [["Na", "2a", 0, 0, 0], ["Na", "2c", 0, 0.5, 0.25], ["Cu", "2b", 0, 0, 0.5], ["As", "2d", 0, 0.5, 0.75], ["S", "8g", 0.1729, 0.271, 0.6103]], "relaxed_in": "r²SCAN", "starting_structure": "a calculated one from the Alexandria database"}, "values": {"r²SCAN_gap_without_the_coupling_eV": 1.57, "r²SCAN_gap_with_the_coupling_eV": 1.57, "valence_top_at": "Γ", "conduction_bottom_at": "Γ", "valence_spin_splitting_meV": 0, "valence_spin_splitting_coefficient_α_eV_Å": "under 0.05", "conduction_spin_splitting_meV": 0, "conduction_spin_splitting_coefficient_α_eV_Å": "under 0.05"}, "ground_state": {"method": "r²SCAN", "program": "dft", "energy_above_hull_meV_per_atom": 28, "magnetic_order": "none"}, "notes_on_the_results": {"notes": ["Without the coupling, neither edge is a threefold level that lies clear of the other bands, so no split-off energy is given.", "Spins at the valence edge: the band's two branches lie within 1 meV of each other. Near Γ they have no splitting that is linear in k, or one with a coefficient under 0.05 eV Å. The fit gives about 0.009, which is too small to be resolved here.", "Spins at the conduction edge: the band's two branches lie within 1 meV of each other. Near Γ they have no splitting that is linear in k, or one with a coefficient under 0.05 eV Å. The fit gives about 0.009, which is too small to be resolved here."]}, "run_times": {"this_property": ["r²SCAN+SOC single point with band energies (8 atoms, 4×4×4 k-mesh, with a search for the band edges over many further k-points): 14 s on 16 vCPUs (Intel Xeon)."]}}